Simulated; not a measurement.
{"formula": "C13H9AgN4O3", "space_group": "Cc", "property": "spin–orbit splittings at the band edges", "method": {"name": "r²SCAN with spin–orbit coupling", "program": "dft", "known_error": "In our tests on 11 semiconductors with no atom heavier than tellurium, r²SCAN's split-off energies were typically 5% under the measured ones (in Carrier and Wei, arXiv:cond-mat/0403409), while its gaps are usually too narrow, and its spin splittings have had only one test against measurement (Sakano et al., arXiv:1205.3005)."}, "notes": ["The bands, and so the gap, were made self-consistent with spin–orbit coupling, with no atom moved.", "Coordinates of k are in the reciprocal axes of the conventional cell.", "The remaining notes are on the crystal's structure and ground state.", "r²SCAN+rVV10 puts Cu's and Ag's filled d levels too high, so such a compound's gap is typically 0.6 to 1.1 eV too narrow, and can close."], "caution": "The crystal's structure or ground state is in some doubt; see the notes after the results.", "values": {"r²SCAN_gap_without_the_coupling_eV": 1.56, "r²SCAN_gap_with_the_coupling_eV": 1.55, "valence_top_at": "zone-boundary point k = (1, 0, 0)", "conduction_bottom_at": "Γ", "valence_spin_splitting_meV": 0, "valence_spin_splitting_coefficient_α_eV_Å": "under 0.05", "conduction_spin_splitting_meV": 0, "conduction_spin_splitting_coefficient_α_eV_Å": "under 0.05"}, "structure": {"cell": {"a": 13.882, "b": 12.588, "c": 6.883, "beta": 103.44}, "sites": [["Ag", "4a", 0.0007, 0.1819, 0.0146], ["C", "4a", 0.0655, 0.0633, 0.6009], ["C", "4a", 0.1273, 0.1512, 0.6168], ["C", "4a", 0.135, 0.4221, 0.9978], ["C", "4a", 0.1658, 0.4742, 0.519], ["C", "4a", 0.1972, 0.0526, 0.139], ["C", "4a", 0.1992, 0.3405, 0.0894], ["C", "4a", 0.2281, 0.1345, 0.6415], ["C", "4a", 0.2311, 0.1636, 0.1562], ["C", "4a", 0.2615, 0.4487, 0.6303], ["C", "4a", 0.264, 0.0312, 0.6521], ["C", "4a", 0.2963, 0.3667, 0.202], ["C", "4a", 0.327, 0.1898, 0.27], ["C", "4a", 0.326, 0.4735, 0.22], ["O", "4a", 0.4138, 0.2821, 0.868], ["O", "4a", 0.4452, 0.1247, 0.999], ["O", "4a", 0.4785, 0.1603, 0.7131], ["N", "4a", 0.0989, 0.0364, 0.1118], ["N", "4a", 0.1682, 0.2381, 0.0718], ["N", "4a", 0.3578, 0.2885, 0.2962], ["N", "4a", 0.4455, 0.1891, 0.8622], ["H", "4a", 0.0618, 0.4011, 0.9112], ["H", "4a", 0.0962, 0.2303, 0.6124], ["H", "4a", 0.1158, 0.4127, 0.4463], ["H", "4a", 0.2785, 0.2009, 0.6531], ["H", "4a", 0.286, 0.3669, 0.6475], ["H", "4a", 0.3422, 0.0162, 0.6669], ["H", "4a", 0.376, 0.1285, 0.3475], ["H", "4a", 0.3995, 0.493, 0.3075], ["H", "4a", 0.4863, 0.4258, 0.0788]], "relaxed_in": "r²SCAN+rVV10", "starting_structure": "a measured one from the Crystallography Open Database"}, "ground_state": {"method": "r²SCAN+rVV10", "program": "dft", "energy_above_hull_meV_per_atom": 376, "magnetic_order": "none"}, "notes_on_the_results": {"notes": ["Without the coupling, neither edge is a threefold level that lies clear of the other bands, so no split-off energy is given.", "Spins at the valence edge: the band's two branches lie within 1 meV of each other. Near the zone-boundary point k = (1, 0, 0) they have no splitting that is linear in k, or one with a coefficient under 0.05 eV Å. The fit gives about 0.024, which is too small to be resolved here.", "Spins at the conduction edge: the band's two branches lie within 1 meV of each other. Near Γ they have no splitting that is linear in k, or one with a coefficient under 0.05 eV Å. The fit gives about 0.037, which is too small to be resolved here.", "The remaining notes are on the crystal's structure and ground state.", "The crystal's relaxation moved far from the starting structure.", "Its volume ends 9% smaller than in the measured structure from which it began. The calculation leaves out thermal and zero-point expansion."]}, "run_times": {"this_property": ["r²SCAN single point, 2 runs (60 atoms): 14 s (24 k-points) and 35 s (75 k-points) on 16 vCPUs (AMD EPYC).", "r²SCAN single point with band energies, 2 runs (60 atoms, 24 k-points): 22 s (bands at 58 k-points) and 30 s (bands at 32 k-points) on 16 vCPUs (AMD EPYC).", "r²SCAN+SOC single point with band energies (60 atoms, 24 k-points, with a search for the band edges over many further k-points): 2.2 min on 16 vCPUs (AMD EPYC).", "Together these used 63 vCPU-minutes."]}}